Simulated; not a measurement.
{"formula": "HfSnO4", "space_group": "I-4m2", "property": "core-level shift in X-ray photoemission", "of": {"line": "Sn 3d", "reference": "white tin, in space group 141"}, "method": {"name": "r²SCAN without spin–orbit coupling, with a core electron taken out of one atom in a supercell of 54 atoms, and the valence electrons relaxed (ΔSCF). Our own script subtracts the reference crystal's result", "program": "VASP 6.6.1, with our DFT code and pydefect 0.10.1 for a charged supercell's images", "known_error": "In our tests on 16 lines of oxides with a gap, 11 shifts were 0.4 to 1.5 eV above the measured ones, by 1.1 on average, and the others, which were Ti's and those of the narrow-gap Bi₂O₂Se, were up to 0.8 below them."}, "notes": ["The hole leaves the supercell charged. The screening part includes a correction of +0.60 eV for its periodic images, with the electrons' permittivity of 3.8 that our DFT code gives in r²SCAN.", "Counted from the valence band's top, as the known error's measurements of such crystals are too, a shift tells as much of that top as of the atom's charge. Counted from the Fermi level, as most spectra are, the line would lie higher by up to that top's real distance from the conduction band. The top is r²SCAN's, whose error differs between kinds of state, so a small shift between two crystals with unlike tops may be the functional's.", "A positive shift is a higher binding energy than the reference's. The initial-state part is from the level's depth in the ground state, and the screening part is positive where the hole is screened less well than in the reference. Satellites, vibrations and surfaces are left out.", "The level's depth is from the crystal's own cell, and the screening part from two runs of the supercell with the same settings, with the hole and without. There the hole's atom is a species of its own, and the others may have softer PAW files.", "The reference was calculated at its measured structure.", "The remaining notes are on the crystal's structure and ground state.", "The gap in r²SCAN is typically 20 to 30% too narrow, by our tests."], "values": {"binding_energy_from_the_valence_band_top_eV": 484.13, "binding_energy_shift_eV": -0.77, "initial_state_part_eV": -2.63, "screening_part_eV": 1.86, "counted_from": "the valence band's top", "reference_counted_from": "the Fermi level"}, "structure": {"cell": {"a": 3.962, "c": 10.615}, "sites": [["Hf", "2a", 0, 0, 0], ["Sn", "2c", 0, 0.5, 0.25], ["O", "4e", 0, 0, 0.202], ["O", "4f", 0, 0.5, 0.0521]], "relaxed_in": "r²SCAN", "starting_structure": "a calculated one from the Alexandria database"}, "ground_state": {"method": "r²SCAN", "program": "our DFT code", "energy_above_hull_meV_per_atom": 75, "magnetic_order": "none"}, "notes_on_the_results": {"notes": ["The remaining notes are on the crystal's structure and ground state.", "Another structure of this formula, one from Alexandria in space group I4_1md, lies 26 meV per atom below the crystal."]}, "run_times": {"this_property": ["Our DFT code, r²SCAN DFPT permittivity and Born charges with their ground state (6 atoms, 128 k-points, further k-points of its own for the field's response): 11 s on 4 vCPUs (Intel Xeon).", "pydefect, image-charge correction: 2 s on 4 vCPUs (Intel Xeon).", "Its runs, timed or not, include those on its reference."]}}